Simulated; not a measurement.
{"formula": "TiTaSe", "space_group": "P4/nmm", "property": "orbital make-up of the electronic states", "method": {"name": "r²SCAN+rVV10, with Löwdin's projections of the states", "program": "our DFT code", "known_error": "In our tests on 61 crystals, our DFT code and VASP agreed within 0.05 eV on a centre and 1 point on a share nine times in ten, but another choice of orbitals often changes a share by 10 to 60% of itself, and typically moves a centre by 0.1 eV, or by 0.3 for an early metal's d and 0.7 for a metal's p."}, "notes": ["Our DFT code projects the states on free atoms' orbitals, made orthogonal by Löwdin's method, and our own script averages over energy, so counts and shares are approximate.", "A shell's centre is the mean energy of the middle 80% of its filled states, over all its element's atoms, and its marks are the means around their 10% and 90% points. Its count includes its share of the bonds, so a formally empty shell has one too.", "Energies are from the Fermi level, and states are counted down to −17 eV. A shell may have gaps between its marks, so its centre is a mean and needn't be a level. Weight in a distant band can pull a mark far out, and the centre too.", "Densities of states are of both spins, and are converged to about 5%, except beside narrow peaks and in dips. Those at the Fermi level are averaged over about 0.1 eV, so beside a steep edge they take in its tail.", "The rest of the states lies in shells that aren't named, such as most elements' outer s, or in no orbital, as between the atoms. Most metals' empty p shells aren't projected on, so their neighbours' counts and shares take in part of that weight.", "These states are calculated without spin–orbit coupling, which would split Se 4p and Ta 5d."], "structure": {"origin_choice": 2, "cell": {"a": 3.352, "c": 9.88}, "sites": [["Ti", "2c", 0.25, 0.25, 0.2489], ["Ta", "2c", 0.25, 0.25, 0.923], ["Se", "2c", 0.25, 0.25, 0.6454]], "relaxed_in": "r²SCAN+rVV10", "starting_structure": "a calculated one from the Alexandria database"}, "values": {"filled_shells": {"Ti 3d": {"electrons_per_atom": 2.9, "centre_eV": -2.0, "lower_mark_eV": -5.6, "upper_mark_eV": -0.3}, "Ta 5d": {"electrons_per_atom": 4.0, "centre_eV": -1.71, "lower_mark_eV": -3.9, "upper_mark_eV": -0.4}, "Se 4p": {"electrons_per_atom": 4.5, "centre_eV": -4.25, "lower_mark_eV": -6.1, "upper_mark_eV": -2.1}}, "states_at_the_fermi_level_per_eV_per_atom": 0.55, "mean_states_per_eV_per_atom_in_ranges_from_the_fermi_level": {"−1.5 to 0 eV": 0.92, "−0.3 to 0 eV": 0.81, "0 to 0.3 eV": 0.34, "0 to 1.5 eV": 0.65}, "shares_at_the_fermi_level_percent": {"Ti 3d": 49, "Ta 5d": 36, "Se 4p": 5, "the rest": 9}, "states_at_the_fermi_level_per_eV_per_atom_of_its_element": {"Ti 3d": 0.82, "Ta 5d": 0.59, "Se 4p": 0.09}}, "ground_state": {"method": "r²SCAN+rVV10", "program": "our DFT code", "energy_above_hull_meV_per_atom": 20, "magnetic_order": "none"}, "notes_on_the_results": {"notes": ["Within 1.5 eV of the Fermi level the density of states, per eV and atom and averaged over about 0.1 eV, is highest (1.22) at −1.10 eV. It stays above half of that from −1.68 to −0.03 eV, which reaches beyond those 1.5 eV. Within 1.5 eV of the Fermi level it is lowest (0.31) at +0.20 eV."]}, "run_times": {"this_property": ["Our DFT code, r²SCAN+rVV10 single point with density of states (6 atoms, 484 k-points, 2,800-point k-mesh for the density of states): 13 s on 16 vCPUs (AMD EPYC)."]}}